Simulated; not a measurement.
{"material": "amorphous Zr₃₉Al₂₅Hf₂₅Y₁₁ oxide", "family": "amorphous high-κ oxides", "design": {"base": "Zr", "second": "Al", "second_percent": 25, "third": "Hf", "third_percent": 25, "fourth": "Y", "fourth_percent": 11, "nitrogen": 0}, "nominal_atomic_percent": {"Al": 8.87, "Hf": 8.87, "O": 64.54, "Y": 3.9, "Zr": 13.83}, "method": "One cell of this glass, which learned potentials quenched from the melt and DFT then relaxed. One cell's values scatter about the glass's. Springs kept the hot anions from pairing. So fast a quench leaves more disorder than a real glass has, and the composition may really crystallise or unmix. VASP then calculated the cells in r²SCAN+rVV10 at one k-point, without spin. A cell counts as relaxed if no force is over 0.15 eV/Å. A learned potential proposes how the ions follow a strain or a field, and directions in which it slides are pinned. That can leave one cell's modulus a fifth too high. The moduli are Voigt's averages, an upper bound. Neighbours are counted within 1.32 times the cation's usual distance to its three nearest anions, and their means are over the cations. The mean bond length averages each kind of bond's median. The formation energy is from the elements' crystals and molecules, whose runs had their own cutoff and k-meshes, with no correction. The electrons' responses are plain r²SCAN's. The spectrum is of independent electrons on a finer mesh, with the empty bands raised by HSE06's shift. Tauc's line is fitted where α is 30,000 to 200,000 per cm, and no gap is given where it ends well below the cells' lowest transitions. The index is at 633 nm, from ε∞ in a finite field, with that spectrum's dispersion.", "check_against_measurements": {"summary": "Against measurements on dense films and bulk glasses of oxides and oxynitrides, this method's mean error, and its root-mean-square error in a change, were: density 1% low and 5% (45 cases); Young's modulus 18% low and 21% (29 cases); index 1% high and 3% (34 cases); dielectric constant κ 3% low and 37% (76 cases); Tauc gap 13% low and 23% (31 cases, and 1 with no value). Over amorphous materials of all sorts, they were 1% high and 2% for 50 bond lengths, and 1% high and 13% for 53 coordination numbers. No formation energy or thermal conductivity was compared.", "properties": {"density": {"bar": "met", "least_change_taken_as_resolved": "12%"}, "Young's modulus": {"bar": "missed, with an error in a change of 21% (23% among films), against a bar of 11% and 64% for predicting no change", "least_change_taken_as_resolved": "26%"}, "refractive index": {"bar": "missed, with an error in a change of 4.1% among films, against a bar of 3.5% and 19% for predicting no change", "least_change_taken_as_resolved": "7%"}, "dielectric constant κ": {"bar": "missed, with an error in a change of 37% (45% among films), against a bar of 15% and 90% for predicting no change", "least_change_taken_as_resolved": "57%"}, "Tauc gap": {"bar": "missed, with an error in a change of 23%, against a bar of 9% and 39% for predicting no change", "least_change_taken_as_resolved": "26%"}, "mean bond length": {"bar": "missed, with an error in a change of 2.7% among films, against a bar of 2% and 22% for predicting no change", "least_change_taken_as_resolved": "4%"}, "mean coordination number": {"bar": "missed, with an error in a change of 13% (15% among films), against a bar of 10% and 69% for predicting no change", "least_change_taken_as_resolved": "17%"}}}, "known_limit": "In the comparison with measurements, five of nine films with much La or Zr had a calculated κ of 1.6 to 1.8 times the measured one, though two of LaLuO₃ had a third too little. So a rise in κ that comes from adding either may not be real.", "atoms_in_the_cell": {"Al": 9, "Hf": 9, "O": 67, "Y": 5, "Zr": 14}, "density_g_per_cm3": 5.86, "youngs_modulus_gpa": 119.319, "mean_coordination": 5.811, "mean_bond_length_angstrom": 2.085, "formation_energy_ev_per_atom": -3.588, "bulk_modulus_gpa": 102.744, "shear_modulus_gpa": 45.665, "failures": [], "structure_from_the_learned_potential": {"cubic_cell_side_angstrom": 10.97, "positions_angstrom": {"Al": [[9.057, 5.259, 2.43], [10.656, 4.342, 9.169], [8.961, 0.47, 2.123], [5.448, 10.733, 6.773], [6.552, 9.297, 1.282], [5.527, 8.499, 4.216], [6.137, 3.923, 1.658], [0.086, 8.222, 5.409], [2.565, 7.213, 4.625]], "Hf": [[10.72, 2.914, 0.906], [2.256, 1.104, 10.4], [2.006, 10.528, 7.498], [7.8, 2.419, 10.351], [8.819, 6.755, 7.48], [3.241, 9.86, 2.472], [5.817, 5.621, 9.595], [0.484, 0.032, 4.538], [4.473, 5.606, 6.504]], "O": [[5.782, 2.212, 1.973], [9.425, 3.613, 10.355], [10.323, 4.076, 2.578], [5.531, 7.173, 5.589], [9.736, 6.28, 1.186], [5.433, 9.609, 2.644], [8.994, 6.306, 3.807], [2.656, 6.506, 6.272], [0.475, 3.804, 4.928], [0.873, 7.25, 4.216], [9.788, 10.055, 1.461], [3.203, 5.741, 3.904], [1.877, 5.913, 1.822], [8.493, 2.658, 6.022], [6.006, 10.133, 5.161], [3.294, 8.328, 1.185], [10.75, 8.102, 10.764], [7.461, 8.424, 4.074], [2.509, 8.628, 7.91], [5.865, 4.63, 5.326], [7.487, 6.562, 9.145], [8.018, 5.485, 6.303], [3.71, 10.898, 6.322], [3.651, 8.481, 4.057], [3.522, 3.605, 6.442], [2.249, 10.246, 9.733], [6.027, 1.256, 9.848], [7.47, 0.02, 7.229], [8.321, 8.441, 6.711], [1.665, 1.243, 5.675], [1.189, 4.883, 8.152], [1.447, 10.044, 3.121], [5.788, 9.336, 10.692], [9.815, 0.534, 5.796], [4.463, 4.422, 1.8], [8.12, 0.57, 3.784], [2.141, 6.897, 9.863], [1.104, 9.554, 5.93], [0.676, 4.39, 10.702], [8.705, 0.699, 9.615], [3.081, 3.061, 3.848], [3.647, 2.62, 10.687], [5.644, 6.907, 3.036], [10.041, 6.076, 9.148], [6.514, 4.028, 10.869], [2.769, 1.576, 8.423], [4.586, 6.565, 8.308], [8.831, 2.04, 1.243], [7.285, 10.885, 1.506], [9.972, 9.302, 4.511], [7.722, 7.982, 1.191], [7.707, 2.786, 8.367], [3.158, 0.485, 1.115], [0.09, 0.113, 8.2], [5.423, 4.174, 8.126], [10.74, 7.248, 6.838], [0.379, 1.259, 10.931], [10.548, 1.195, 3.065], [1.665, 3.038, 1.796], [5.882, 2.007, 4.814], [8.552, 9.084, 9.602], [10.521, 2.93, 8.046], [5.327, 1.6, 7.154], [5.322, 9.768, 8.232], [4.01, 0.728, 3.473], [4.913, 6.548, 0.064], [7.433, 4.597, 2.654]], "Y": [[10.444, 10.242, 10.265], [1.38, 3.195, 6.833], [9.593, 2.685, 4.244], [3.861, 8.461, 9.778], [9.402, 8.239, 2.683]], "Zr": [[0.826, 6.339, 0.239], [6.908, 10.357, 9.314], [6.697, 3.145, 6.498], [8.826, 7.364, 10.566], [4.642, 2.416, 8.921], [1.638, 4.423, 3.392], [3.637, 2.375, 1.979], [8.162, 9.986, 5.461], [3.859, 1.797, 5.359], [7.039, 6.164, 4.481], [1.494, 6.861, 7.924], [6.147, 0.623, 3.236], [4.013, 6.461, 1.965], [9.318, 1.357, 7.639]]}}, "structure_relaxed_by_dft": {"cubic_cell_side_angstrom": 10.957, "positions_angstrom": {"Al": [[9.047, 5.258, 2.426], [10.647, 4.325, 9.171], [8.949, 0.474, 2.122], [5.459, 10.727, 6.773], [6.548, 9.271, 1.295], [5.514, 8.505, 4.209], [6.122, 3.926, 1.642], [0.084, 8.206, 5.409], [2.558, 7.219, 4.628]], "Hf": [[10.707, 2.904, 0.921], [2.251, 1.119, 10.374], [2.018, 10.513, 7.485], [7.789, 2.41, 10.351], [8.8, 6.73, 7.471], [3.228, 9.86, 2.467], [5.803, 5.62, 9.568], [0.476, 0.032, 4.537], [4.453, 5.6, 6.47]], "O": [[5.779, 2.218, 1.964], [9.409, 3.614, 10.357], [10.311, 4.078, 2.59], [5.516, 7.178, 5.568], [9.742, 6.268, 1.183], [5.417, 9.603, 2.636], [8.977, 6.307, 3.802], [2.64, 6.511, 6.272], [0.481, 3.783, 4.943], [0.866, 7.234, 4.21], [9.781, 10.049, 1.457], [3.215, 5.74, 3.926], [1.874, 5.919, 1.839], [8.486, 2.643, 6.019], [5.991, 10.128, 5.152], [3.289, 8.33, 1.177], [10.75, 8.089, 10.733], [7.446, 8.435, 4.054], [2.474, 8.605, 7.909], [5.854, 4.637, 5.294], [7.491, 6.536, 9.14], [7.996, 5.445, 6.306], [3.715, 10.885, 6.326], [3.639, 8.486, 4.056], [3.518, 3.61, 6.418], [2.308, 10.255, 9.701], [6.024, 1.248, 9.845], [7.444, 0.012, 7.218], [8.291, 8.411, 6.69], [1.673, 1.231, 5.663], [1.203, 4.858, 8.158], [1.428, 10.008, 3.119], [5.795, 9.302, 10.687], [9.809, 0.53, 5.789], [4.45, 4.423, 1.804], [8.118, 0.569, 3.782], [2.157, 6.862, 9.86], [1.107, 9.54, 5.92], [0.688, 4.365, 10.695], [8.691, 0.69, 9.615], [3.084, 3.06, 3.843], [3.655, 2.617, 10.68], [5.633, 6.916, 3.016], [10.05, 6.063, 9.131], [6.49, 4.019, 10.837], [2.754, 1.606, 8.396], [4.583, 6.563, 8.279], [8.807, 2.045, 1.253], [7.278, 10.867, 1.502], [9.959, 9.285, 4.515], [7.731, 7.969, 1.199], [7.694, 2.772, 8.363], [3.128, 0.492, 1.115], [0.101, 0.117, 8.189], [5.421, 4.172, 8.104], [10.713, 7.247, 6.839], [0.372, 1.263, 10.907], [10.536, 1.201, 3.049], [1.658, 3.046, 1.803], [5.883, 2.013, 4.805], [8.55, 9.06, 9.562], [10.499, 2.92, 8.052], [5.326, 1.605, 7.144], [5.31, 9.758, 8.228], [4.007, 0.727, 3.462], [4.904, 6.523, 0.062], [7.417, 4.609, 2.632]], "Y": [[10.43, 10.229, 10.247], [1.385, 3.161, 6.853], [9.586, 2.689, 4.247], [3.855, 8.444, 9.759], [9.43, 8.235, 2.675]], "Zr": [[0.831, 6.319, 0.241], [6.897, 10.333, 9.316], [6.7, 3.166, 6.49], [8.819, 7.356, 10.554], [4.65, 2.417, 8.91], [1.635, 4.428, 3.41], [3.629, 2.377, 1.975], [8.144, 9.968, 5.449], [3.856, 1.796, 5.346], [7.016, 6.167, 4.455], [1.475, 6.839, 7.93], [6.144, 0.628, 3.228], [3.998, 6.46, 1.953], [9.293, 1.35, 7.633]]}}, "run_times": ["melt and quench on the learned potential PET-MAD-S 1.6 (with VASP's single points, to correct its pressure), 6 runs (99 to 104 atoms): 7,538 to 12,922 s each on 4 vCPUs (AMD EPYC, Intel Xeon).", "r²SCAN+rVV10 relaxation in VASP, 6 runs (99 to 104 atoms): 264 to 439 s each on 16 vCPUs (AMD EPYC, Intel Xeon).", "r²SCAN response to a field in VASP, 4 runs (99 to 104 atoms): 768 to 2,508 s each on 16 vCPUs (AMD EPYC, Intel Xeon).", "r²SCAN+rVV10 force constants in VASP, 4 runs (99 to 104 atoms): 525 to 1,075 s each on 16 vCPUs (AMD EPYC, Intel Xeon).", "r²SCAN+rVV10 elastic constants in VASP, 6 runs (99 to 104 atoms): 896 to 1,449 s each on 16 vCPUs (AMD EPYC, Intel Xeon).", "HSE06 levels in VASP, 4 runs (99 to 104 atoms): 158 to 380 s each on 16 vCPUs (AMD EPYC, Intel Xeon).", "r²SCAN optical spectrum in VASP, 4 runs (99 to 104 atoms): 450 to 997 s each on 16 vCPUs (AMD EPYC, Intel Xeon)."]}